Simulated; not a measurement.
{"formula": "Li3MnSb4O12", "space_group": "P1", "property": "plasma frequency and Fermi velocity", "method": {"name": "r²SCAN+U (U = 1.7 eV on Mn)", "program": "The DFT code and BoltzTraP2 26.3.1", "known_error": "In our tests on 28 metals, its plasma frequencies missed the measured ones by 13% in the median and were mostly too high, most of all in the magnets Fe and FeSn, at 1.7 and 2.6 times the measured."}, "notes": ["BoltzTraP2 interpolated the bands from 12802 irreducible k-points. The sums over the Fermi surface are at 300 K, without spin–orbit coupling. The plasma frequency is Drude's, unscreened. All electrons are taken to have one mean free path λ, which isn't calculated. Correlations that make electrons heavier are left out.", "These figures depend on the U, and this method can leave a real Mott insulator metallic.", "These are the figures of the magnetic order that is given, and can change much with that order.", "The remaining notes are on the crystal's structure and ground state.", "r²SCAN+U can choose the wrong magnetic order, or give one to a crystal that really has none."], "caution": "The crystal's structure or ground state is in some doubt; see the notes after the results.", "values": {"plasma_frequency_eV": 2.25, "rms_fermi_velocity_1e5_m_per_s": 5.58, "resistivity_times_mean_free_path_1e-16_ohm_m2": 55.5, "lowest_plasma_frequency_eV": 1.88, "highest_plasma_frequency_eV": 2.6, "resistivity_times_mean_free_path_along_best_axis_1e-16_ohm_m2": 44.2, "resistivity_times_mean_free_path_along_worst_axis_1e-16_ohm_m2": 75.2}, "structure": {"cell": {"a": 5.237, "b": 5.516, "c": 7.617, "alpha": 85.92, "beta": 89.97, "gamma": 89.97}, "sites": [["Li", "1a", 0, 0, 0], ["Li", "1a", 0.0006, 0.0048, 0.4985], ["Li", "1a", 0.4971, 0.5169, 0.0035], ["Mn", "1a", 0.498, 0.506, 0.495], ["Sb", "1a", 0.4991, 0.9506, 0.2115], ["Sb", "1a", 0.5011, 0.9396, 0.7221], ["Sb", "1a", 0.9965, 0.4414, 0.2109], ["Sb", "1a", 0.9986, 0.4364, 0.7245], ["O", "1a", 0.1331, 0.4185, 0.9666], ["O", "1a", 0.1776, 0.1203, 0.2712], ["O", "1a", 0.1991, 0.7335, 0.6407], ["O", "1a", 0.3014, 0.2365, 0.6439], ["O", "1a", 0.3174, 0.6213, 0.2635], ["O", "1a", 0.3663, 0.9184, 0.9657], ["O", "1a", 0.6233, 0.9138, 0.4632], ["O", "1a", 0.6704, 0.6062, 0.7673], ["O", "1a", 0.6902, 0.2506, 0.1392], ["O", "1a", 0.8006, 0.7439, 0.1388], ["O", "1a", 0.8263, 0.1083, 0.7711], ["O", "1a", 0.8788, 0.4152, 0.4641]], "relaxed_in": "r²SCAN+U (U = 1.7 eV on Mn)", "starting_structure": "a calculated one from the Alexandria database"}, "ground_state": {"method": "r²SCAN+U", "program": "dft", "energy_above_hull_meV_per_atom": 74, "magnetic_order": "antiferromagnetic", "kind_of_order_is_decided_in_this_method": false}, "notes_on_the_results": {"notes": ["The plasma frequency is 2.60 eV at 14° from b, 2.23 along a and 1.88 at 14° from the normal to the ab plane, with a root mean square of 2.25. On their own k-mesh, these sums have 0.069 states per eV and atom at the Fermi level.", "The resistivity times λ is 44.2 × 10⁻¹⁶ Ω m² at 13° from b, 55.1 along a and 75.2 at 13° from the normal to the ab plane, with a harmonic mean of 55.5.", "The remaining notes are on the crystal's structure and ground state.", "The magnetic order is undecided, since the lowest states are too close to rank with confidence.", "The ground state's Fermi level lies about 1.5 eV above a gap of about 0.8 eV, with 2 electrons between them for every 40 atoms.", "The crystal comes out as a metal with its U, which suits insulators: a U favours moments, and an order of charges or orbitals that would open a gap can be missed."]}, "run_times": {"this_property": ["r²SCAN+U single point with band energies, 52 runs (40 atoms, 245 k-points, spin-polarised): from 5.1 min (bands at 362 k-points) to 17 min (bands at 494 k-points) on 16 vCPUs, summing to 9.4 h.", "BoltzTraP2, band interpolation and Boltzmann transport, 4 runs (40 atoms): from 4 s (6 bands, 92 irreducible k-points) to 16 s (8 bands, 2,024 irreducible k-points) on 4 vCPUs, summing to 30 s.", "BoltzTraP2, band interpolation and Boltzmann transport, 2 runs (40 atoms, 8 bands): 78 s (5,938 irreducible k-points) and 7.6 min (12,802 irreducible k-points) on 32 vCPUs.", "Together these used 156 vCPU-hours."]}}